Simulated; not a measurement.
{"material": "amorphous SiO₂/largely crystalline HfO₂ with an oxide layer of 50% Hg and 50% Sn", "family": "dipole layers between amorphous silica and largely crystalline hafnia", "design": {"dopant": "Hg", "codopant": "Sn", "share": 50}, "added_cations_1e14_per_cm2": {"Hg": 3.63, "Sn": 3.63}, "method": "Learned potentials made this structure. NEP89 quenched the two films, and PET-MAD relaxed them, and then, with every mass set to 25 u, melted the middle of the stack at 5000 K, held it at 3200 K for 4.5 ps, cooled it to 1400 K in 9 ps and then to 100 K, and relaxed it. r²SCAN at 500 eV (PAW, Γ point, dipole correction) then relaxed it for up to 12 steps, towards 0.12 eV/Å. Atoms tagged 0 stayed where the potentials put them, and those tagged 2 moved as one body. The undoped stacks' and crystalline oxides' values were calculated beforehand in the DFT code, with the same PAW files. A threshold shift is the vacuum step of a blank, which is the same stack with a layer of HfO₂, less this stack's.", "check_against_measurements": "This method missed its check: for six elements, differences between mean shifts were 0.32 V off, where 0.25 was allowed and predicting no change gives 0.44. That supports a large change's direction, and not its size. The other quantities are unchecked. No measured shift was compared for Hg. No measured shift was compared for Sn.", "limits": "There is no silicon channel, gate metal or fixed charge, and the layer was put at the interface by hand. The potentials have no explicit long-range electrostatics. PET-MAD's energies favour large dipoles more than r²SCAN's do, so it probably exaggerates differences between layers. The slab's free faces can set its gap. The melt's height is fixed by an assumed volume for each oxide, which the added thickness mostly repeats.", "note": "This is one small glass. Its step scatters from glass to glass by 0.6 to 1.2 V, depending on the layer, so only the mean of many is a prediction. A state's shares are as the DFT code divides it among the atoms, and another division would give other shares.", "zero_of_the_shifts": "The blank only adds HfO₂ to HfO₂, which should shift nothing, yet its vacuum step lies 0.26 ± 0.05 V from that of the stack with no layer, for an unknown cause. So the zero of these shifts is unsure by about that much, and those from the blank were mostly more negative than the measured ones.", "threshold_shift_of_all_cells_V": {"mean": -0.387, "standard_error": 0.074, "cells": 104, "mean_from_the_stack_with_no_layer": -0.126}, "left_out_of_the_mean_because": "the gap was under 0.2 eV", "r2SCAN": {"vacuum_step_hafnia_less_silica_eV": -0.988, "slab_gap_eV": 0.017, "highest_filled_state_shares": {"Si": 0.02, "O": 0.35, "Hf": 0.0, "Sn": 0.0, "Hg": 0.63}, "lowest_empty_state_shares": {"Si": 0.0, "O": 0.97, "Hf": 0.03, "Sn": 0.0, "Hg": 0.0}, "threshold_shift_V": -1.317, "largest_force_left_eV_per_angstrom": 0.125, "dopants": {"Hg": {"effective_coordination_number": 3.53, "oxygen_bond_angstrom": 2.295, "share_of_its_oxygens_on_Si": 0.8, "share_of_its_oxygens_on_Hf": 0.13}, "Sn": {"effective_coordination_number": 4.53, "oxygen_bond_angstrom": 1.988, "share_of_its_oxygens_on_Si": 0.29, "share_of_its_oxygens_on_Hf": 0.53}}, "Si_O_Si_bridges": 41, "oxygens_on_one_Si": 14, "O_O_bonds": 0}, "structure_from_the_learned_potentials": {"cell_angstrom": [10.5, 10.5, 29.0], "elements": "Si O Si Si Si O O Si O O Si O O O O O Si O Si O O O O Si O Si Si O O O O Si O O O Si Si Si O O O Si Si Si Si O Si O O O O O O Si O O Si O O O O O O O O O Si O O Si O O Hf Hf O O O O Hf O Hf O O O O O O O Hf O O O O Hf Hf O O O Hf Hf O O Hf Hf O O O Hf O O O O O O O Hf Hf O Hf O O O O O O O O Hf O Hf O Hf Hf O O Hf O Hf O Hf O Hf Hf O O O O Sn O Sn O Hg Hg Sn Hg Hg O O O O Sn O O O", "tags": "00010100000110000111010101100011010000111011011010101100001101001110101121222121112211121121222212212221221122112221221111221112121121122122111111111111111111111111", "positions_angstrom": [[4.517, 4.554, 6.065], [3.075, 4.313, 6.758], [4.161, 9.939, 6.082], [7.091, 8.504, 12.253], [8.043, 7.101, 6.147], [4.18, 0.738, 10.114], [4.951, 3.144, 5.408], [3.866, 0.668, 8.563], [1.1, 3.578, 8.425], [8.564, 9.489, 8.513], [5.426, 1.963, 6.425], [9.63, 0.353, 10.475], [10.139, 1.892, 12.492], [9.339, 2.092, 8.153], [1.422, 2.11, 6.317], [8.844, 5.83, 5.551], [1.598, 0.598, 6.898], [6.117, 9.613, 12.957], [3.234, 1.068, 11.412], [7.539, 9.16, 10.818], [9.036, 8.365, 6.209], [4.578, 5.13, 11.599], [6.899, 2.22, 6.991], [7.345, 3.898, 19.258], [2.257, 0.732, 8.376], [5.281, 6.504, 11.078], [8.937, 9.434, 10.069], [7.51, 6.721, 7.645], [4.508, 1.939, 7.779], [8.569, 0.456, 6.256], [0.263, 7.037, 12.644], [0.475, 8.308, 11.75], [5.689, 4.797, 7.172], [2.219, 4.604, 12.664], [2.621, 10.382, 5.862], [6.006, 6.187, 7.944], [9.541, 4.578, 6.266], [8.461, 1.982, 6.772], [4.366, 7.837, 11.176], [5.725, 6.173, 9.533], [9.993, 8.27, 10.445], [9.264, 9.726, 7.046], [3.725, 4.067, 12.512], [4.1, 2.948, 15.177], [1.624, 3.633, 6.872], [1.652, 1.089, 11.087], [0.21, 0.64, 11.672], [5.227, 0.574, 5.61], [6.557, 6.976, 11.974], [0.638, 4.596, 6.007], [3.715, 2.545, 11.87], [5.017, 7.252, 7.223], [3.15, 7.972, 13.577], [3.306, 8.646, 12.112], [9.304, 4.631, 7.9], [4.519, 5.859, 5.074], [5.155, 7.275, 5.596], [0.322, 10.137, 7.091], [8.367, 8.403, 13.23], [1.984, 8.426, 11.189], [6.736, 7.377, 5.213], [5.416, 10.196, 18.156], [4.384, 8.617, 5.175], [4.37, 9.854, 7.721], [7.664, 5.297, 20.043], [9.704, 3.514, 10.373], [9.275, 3.165, 11.95], [8.979, 3.137, 5.75], [3.43, 0.017, 19.736], [10.008, 3.449, 8.785], [3.51, 10.27, 12.347], [7.69, 2.788, 12.067], [3.773, 2.874, 22.406], [2.044, 6.402, 19.731], [9.016, 1.463, 21.921], [3.775, 1.502, 23.88], [2.025, 3.992, 22.104], [5.026, 1.597, 15.217], [0.274, 2.878, 22.402], [5.508, 7.668, 18.319], [5.336, 1.075, 19.79], [4.184, 3.86, 16.491], [5.521, 1.464, 21.92], [3.77, 6.762, 23.851], [8.822, 7.92, 18.113], [0.368, 7.787, 20.284], [0.14, 0.756, 15.449], [2.028, 9.249, 22.092], [5.692, 6.354, 19.814], [0.147, 3.25, 16.482], [7.273, 4.323, 23.925], [0.29, 5.282, 20.052], [3.77, 4.32, 23.926], [0.276, 8.132, 22.372], [5.521, 5.47, 23.49], [9.022, 3.989, 22.11], [5.43, 2.12, 18.112], [3.779, 9.558, 23.91], [9.026, 0.208, 23.498], [9.014, 1.173, 19.689], [5.521, 3.99, 22.114], [0.275, 4.322, 23.919], [7.276, 8.129, 22.376], [3.928, 3.748, 18.482], [0.272, 6.762, 23.844], [5.519, 6.717, 21.898], [3.896, 2.6, 20.261], [9.294, 6.681, 19.741], [5.53, 9.247, 22.095], [2.025, 6.722, 21.894], [8.129, 0.544, 17.783], [7.291, 7.826, 20.23], [7.27, 1.504, 23.882], [0.277, 9.56, 23.91], [0.275, 1.503, 23.871], [9.254, 1.743, 16.448], [3.777, 8.13, 22.374], [7.27, 6.762, 23.853], [6.305, 0.939, 16.551], [3.798, 7.879, 20.284], [0.321, 2.668, 20.283], [2.593, 2.388, 14.948], [9.017, 6.718, 21.895], [7.28, 9.559, 23.916], [3.931, 5.377, 19.839], [9.736, 5.561, 17.909], [2.339, 2.263, 18.174], [2.025, 5.47, 23.483], [6.758, 9.27, 16.353], [7.27, 2.876, 22.407], [2.104, 4.79, 18.348], [7.176, 9.05, 18.486], [9.023, 5.47, 23.485], [0.011, 1.417, 18.169], [7.243, 0.028, 19.999], [5.528, 0.208, 23.499], [2.029, 1.466, 21.919], [0.336, 3.831, 18.465], [9.025, 9.247, 22.093], [2.029, 0.208, 23.496], [7.05, 2.648, 20.284], [1.646, 1.09, 19.84], [3.745, 8.884, 18.52], [2.694, 10.201, 16.875], [7.967, 0.614, 15.058], [7.425, 2.734, 16.139], [8.668, 3.217, 18.569], [0.68, 5.394, 13.561], [0.276, 9.761, 12.522], [1.651, 1.506, 16.428], [10.031, 8.644, 15.685], [7.477, 4.714, 15.784], [6.343, 3.121, 9.85], [9.817, 6.86, 16.446], [6.911, 1.004, 12.697], [2.781, 9.079, 15.199], [0.755, 5.923, 15.404], [4.519, 3.892, 13.906], [8.046, 6.616, 15.517], [2.271, 7.632, 18.157], [8.245, 9.123, 15.044], [0.062, 0.016, 20.204], [5.986, 4.555, 18.583], [9.622, 4.386, 12.935]]}, "structure_after_r2SCAN": {"cell_angstrom": [10.5, 10.5, 29.0], "elements": "Si O Si Si Si O O Si O O Si O O O O O Si O Si O O O O Si O Si Si O O O O Si O O O Si Si Si O O O Si Si Si Si O Si O O O O O O Si O O Si O O O O O O O O O Si O O Si O O Hf Hf O O O O Hf O Hf O O O O O O O Hf O O O O Hf Hf O O O Hf Hf O O Hf Hf O O O Hf O O O O O O O Hf Hf O Hf O O O O O O O O Hf O Hf O Hf Hf O O Hf O Hf O Hf O Hf Hf O O O O Sn O Sn O Hg Hg Sn Hg Hg O O O O Sn O O O", "tags": "00010100000110000111010101100011010000111011011010101100001101001110101121222121112211121121222212212221221122112221221111221112121121122122111111111111111111111111", "positions_angstrom": [[4.517, 4.554, 6.065], [3.075, 4.313, 6.758], [4.161, 9.939, 6.082], [7.426, 8.382, 12.278], [8.043, 7.101, 6.147], [4.279, 0.663, 10.092], [4.951, 3.144, 5.408], [3.866, 0.668, 8.563], [1.1, 3.578, 8.425], [8.564, 9.489, 8.513], [5.426, 1.963, 6.425], [9.954, 0.302, 10.345], [10.263, 1.757, 12.464], [9.339, 2.092, 8.153], [1.422, 2.11, 6.317], [8.844, 5.83, 5.551], [1.598, 0.598, 6.898], [6.581, 9.456, 13.18], [3.502, 0.952, 11.495], [7.827, 9.216, 10.927], [9.036, 8.365, 6.209], [4.906, 4.99, 11.636], [6.899, 2.22, 6.991], [8.251, 3.687, 19.319], [2.257, 0.732, 8.376], [5.481, 6.408, 11.092], [9.138, 9.424, 10.012], [7.51, 6.721, 7.645], [4.508, 1.939, 7.779], [8.569, 0.456, 6.256], [0.628, 6.82, 12.293], [0.688, 8.225, 11.573], [5.689, 4.797, 7.172], [2.638, 4.384, 12.806], [2.621, 10.382, 5.862], [6.006, 6.187, 7.944], [9.541, 4.578, 6.266], [8.461, 1.982, 6.772], [4.507, 7.676, 11.234], [5.79, 6.102, 9.526], [10.174, 8.209, 10.293], [9.264, 9.726, 7.046], [4.152, 3.902, 12.598], [4.946, 2.795, 15.19], [1.624, 3.633, 6.872], [1.91, 1.038, 11.265], [0.421, 0.542, 11.646], [5.227, 0.574, 5.61], [6.798, 6.93, 11.876], [0.638, 4.596, 6.007], [4.11, 2.376, 11.969], [5.017, 7.252, 7.223], [3.101, 7.813, 13.481], [3.446, 8.548, 12.079], [9.304, 4.631, 7.9], [4.519, 5.859, 5.074], [5.155, 7.275, 5.596], [0.322, 10.137, 7.091], [8.733, 8.001, 13.148], [2.19, 8.523, 11.041], [6.736, 7.377, 5.213], [6.325, 9.982, 18.22], [4.384, 8.617, 5.175], [4.37, 9.854, 7.721], [8.571, 5.074, 20.104], [9.766, 3.473, 10.386], [9.462, 3.096, 11.975], [8.979, 3.137, 5.75], [4.368, -0.264, 19.786], [10.008, 3.449, 8.785], [3.837, 10.125, 12.375], [7.874, 2.747, 12.189], [4.705, 2.621, 22.432], [2.987, 6.166, 19.768], [9.949, 1.21, 21.947], [4.708, 1.249, 23.907], [2.958, 3.739, 22.13], [5.991, 1.522, 15.193], [1.207, 2.624, 22.428], [6.428, 7.43, 18.342], [6.248, 0.835, 19.836], [5.093, 3.691, 16.508], [6.454, 1.21, 21.946], [4.703, 6.508, 23.878], [9.738, 7.734, 18.12], [1.285, 7.586, 20.292], [1.209, 0.356, 15.418], [2.96, 8.996, 22.118], [6.598, 6.126, 19.853], [1.049, 2.761, 16.664], [8.206, 4.069, 23.951], [1.185, 5.084, 20.113], [4.702, 4.066, 23.953], [1.209, 7.879, 22.399], [6.454, 5.217, 23.516], [9.954, 3.736, 22.136], [6.351, 1.893, 18.134], [4.712, 9.305, 23.937], [9.959, -0.046, 23.524], [9.84, 1.028, 19.705], [6.454, 3.737, 22.141], [1.208, 4.069, 23.945], [8.209, 7.875, 22.403], [4.861, 3.519, 18.492], [1.205, 6.509, 23.87], [6.451, 6.464, 21.924], [4.76, 2.313, 20.273], [10.196, 6.493, 19.793], [6.463, 8.993, 22.122], [2.958, 6.468, 21.92], [9.038, 0.288, 17.758], [8.219, 7.604, 20.239], [8.203, 1.251, 23.908], [1.21, 9.306, 23.937], [1.208, 1.25, 23.898], [10.145, 1.21, 16.282], [4.71, 7.876, 22.4], [8.203, 6.509, 23.879], [7.16, 0.73, 16.584], [4.733, 7.608, 20.29], [1.266, 2.428, 20.283], [3.487, 2.122, 15.028], [9.95, 6.465, 21.921], [8.212, 9.306, 23.942], [4.857, 5.113, 19.855], [10.585, 5.346, 17.953], [3.361, 1.947, 18.191], [2.957, 5.217, 23.509], [7.533, 9.05, 16.395], [8.203, 2.623, 22.434], [2.996, 4.512, 18.402], [8.065, 8.815, 18.506], [9.956, 5.217, 23.511], [0.951, 1.13, 18.137], [8.178, -0.174, 20.009], [6.461, -0.045, 23.526], [2.962, 1.212, 21.945], [1.195, 3.694, 18.582], [9.958, 8.994, 22.119], [2.961, -0.045, 23.523], [7.937, 2.412, 20.31], [2.718, 0.934, 19.879], [4.669, 8.619, 18.521], [3.612, 9.881, 16.908], [8.816, 0.246, 15.006], [8.456, 2.424, 16.14], [9.589, 2.978, 18.691], [1.057, 5.33, 13.417], [0.384, 9.615, 12.436], [2.622, 1.185, 16.49], [10.689, 8.33, 15.494], [8.323, 4.403, 15.826], [6.528, 2.986, 9.993], [10.505, 6.65, 16.482], [7.226, 0.897, 12.845], [3.177, 8.809, 15.221], [1.2, 5.54, 15.318], [5.12, 3.766, 13.889], [8.683, 6.377, 15.654], [3.218, 7.342, 18.168], [8.833, 8.712, 14.952], [0.995, -0.173, 19.84], [6.915, 4.326, 18.604], [9.961, 4.274, 12.952]]}, "run_times": ["melt and quench of 2 cells with the learned potential PET-MAD, 64 runs (164 atoms): 2,399 to 5,592 s each on 4 vCPUs (AMD EPYC, Intel Xeon).", "r²SCAN relaxation, 123 runs (164 atoms): 128 to 1,615 s each on 16 vCPUs (AMD EPYC, Intel Xeon).", "HSE06 single point, 4 runs (164 atoms): 412 to 1,012 s each on 16 vCPUs (AMD EPYC, Intel Xeon)."]}